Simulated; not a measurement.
{"formula": "La3Y2Rh2", "space_group": "C2/m", "property": "Bader charges", "method": {"name": "r²SCAN, with Bader's analysis of the density", "program": "our DFT code", "known_error": "In our tests on over 100 crystals, our DFT code's and VASP's mean charges of an element differed by 0.01 e in the median, and by about 0.3 e at most, in perchlorates, where our DFT code's match a calculation with all the electrons."}, "notes": ["Sites are numbered by element in the order of the structure's list, and are given only where an element's atoms differ by 0.05 e or more.", "A Bader charge is not an oxidation state: in a salt it's usually smaller, and in an alloy it also counts how the atoms share the space.", "Our own script averages the atoms' charges, and gives any maximum of the density on a bond between two like atoms of a non-metal or metalloid to those atoms.", "Electrons between the atoms, as in an electride, count as an atom's unless the density has a maximum there."], "values": {"mean_charges_e": {"La": 0.8, "Y": 1.08, "Rh": -2.28}, "charges_of_unlike_sites_e": {"La1": 0.77, "La2": 0.82}, "mean_basin_volumes_Å3": {"La": 29.1, "Y": 23.8, "Rh": 34.2}}, "structure": {"cell": {"a": 12.471, "b": 3.93, "c": 9.207, "beta": 115.63}, "sites": [["La", "2a", 0, 0, 0], ["La", "4i", 0.1114, 0, 0.4223], ["Y", "4i", 0.3224, 0, 0.1871], ["Rh", "4i", 0.314, 0, 0.7489]], "relaxed_in": "r²SCAN", "starting_structure": "a calculated one from the Alexandria database"}, "ground_state": {"method": "r²SCAN", "program": "our DFT code", "energy_above_hull_meV_per_atom": 53, "magnetic_order": "none"}, "run_times": {"this_property": ["Our DFT code, r²SCAN single point with Bader charges (7 atoms, 432 k-points): 13 s on 16 vCPUs (AMD EPYC)."]}}